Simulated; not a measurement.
{"formula": "NiAl2GeO6", "space_group": "R3", "property": "band gap and magnetic moments under pressure", "method": {"name": "r²SCAN+U (U = 2.4 eV on Ni), from cells of slightly less and more volume with the shape and atoms relaxed, at 0 K", "program": "dft", "known_error": "In our tests of r²SCAN on nine mostly stiff crystals without moments, the gap's dE/d ln V was on average 1.0 eV from the measured one and its dE/dP 7 meV per GPa, though a soft crystal's error per GPa can be many times that, and those tests say nothing of a magnet's slopes."}, "notes": ["The remaining notes are on the crystal's structure and ground state.", "In our tests on oxides of divalent Mn or Ni, the gap in r²SCAN with a U was mostly too narrow, by up to 1.8 eV.", "r²SCAN+U can choose the wrong magnetic order, or give one to a crystal that really has none."], "caution": "Some of these results are doubtful; see the notes after them.", "values": {"gap_slope_with_pressure_meV_per_GPa": null, "gap_slope_with_log_volume_eV": null, "least_direct_gap_slope_with_log_volume_eV": null, "log_moment_slope_with_log_volume": 0.0, "hydrostatic_bulk_modulus_GPa": 237}, "structure": {"cell": {"a": 4.86, "c": 13.235}, "sites": [["Ni", "3a", 0, 0, 0], ["Al", "3a", 0, 0, 0.2059], ["Al", "3a", 0, 0, 0.7067], ["Ge", "3a", 0, 0, 0.5058], ["O", "9b", 0.0178, 0.3467, 0.7765], ["O", "9b", 0.0537, 0.6948, 0.2709]], "relaxed_in": "r²SCAN+U (U = 2.4 eV on Ni)", "starting_structure": "a calculated one from the Alexandria database"}, "ground_state": {"method": "r²SCAN+U", "program": "dft", "energy_above_hull_meV_per_atom": 38, "band_gap_eV": 4.4, "magnetic_order": "antiferromagnetic", "kind_of_order_is_decided_in_this_method": false}, "notes_on_the_results": {"notes": ["With 2% less and more volume (steps of 0.02 in ln V), and the shape and atoms relaxed, in the same magnetic order, the pressure changes by +4.95 and −4.55 GPa, which is a bulk modulus of 237 GPa. Each 1% of volume changes a by 0.32% and c by 0.37%.", "The r²SCAN+U gap changes by +67 meV when squeezed and by −146 meV when stretched. Those make no single slope. The squeezed side alone gives a dE/d ln V of −3.34 eV and the stretched side −7.31, and neither counts as a result.", "The least direct gap changes by +117 meV when squeezed and by −146 meV when stretched. Those make no single slope. The squeezed side alone gives a dE/d ln V of −5.84 eV and the stretched side −7.28, and neither counts as a result.", "The integral of the spin density's size, which is 0.21 μB per atom, changes by +0.01% when squeezed and by −0.01% when stretched, so d ln m/d ln V is 0.00.", "The remaining notes are on the crystal's structure and ground state.", "The magnetic order is undecided, since the lowest states are too close to rank with confidence.", "The gap depends on the order: in r²SCAN+U and on the same k-points, another state, with a net moment of 2.0 μB per formula unit, has a gap that is 0.21 eV narrower."]}, "run_times": {"this_property": ["r²SCAN+U relaxation in a fixed cell, 5 runs (20 atoms, 256 k-points, spin-polarised): from 21 s (1 step) to 51 s (5 steps) on 16 vCPUs (AMD EPYC), summing to 3.1 min.", "r²SCAN+U single point with band energies, 3 runs (20 atoms, 256 k-points, spin-polarised): from 14 s to 21 s (both of those: bands at 34 k-points) on 16 vCPUs (AMD EPYC), summing to 55 s.", "Together these used 65 vCPU-minutes."]}}